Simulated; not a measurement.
{"formula": "Zr6Co5Ru", "space_group": "Cmmm", "property": "magnetocrystalline anisotropy and orbital moments", "method": {"name": "r²SCAN with spin–orbit coupling, in the projected form, by second variation, summed by tetrahedra", "program": "dft", "known_error": "On 20 ferromagnetic metals in our tests, given their measured structures and orders, it had the measured easy direction for 16 and the anisotropy constant within a factor of two for 10, but another order can reverse its sign. r²SCAN has no unique form for spins that can tilt. On 60 random magnets with small cells, in the DFT code but with smearing, older PAW data and coarser k-meshes, the spin–orbit part in its multicollinear form, which we trust less, differed from the projected form's by a median of 21%, and had the other sign for 6. In the projected form, second variation came within 10% of self-consistent runs for 56 of the 58 of those that had both."}, "notes": ["The anisotropy is for 0 K, and includes the dipolar energy. We haven't tested the orbital moments against measurements.", "An element's sites are numbered as they come in the structure.", "The remaining notes are on the crystal's structure and ground state.", "r²SCAN puts the magnetic metals Cr, Fe and Co too low in energy beside many of their compounds, so one that has been made can seem unstable, most of all where that element is among its competing phases.", "r²SCAN can give a metal moments that are too large, or that the real one lacks, and can choose the wrong order."], "caution": "Some of these results are doubtful; see the notes after them.", "values": {"anisotropy_constant_MJ_per_m3": 0.014, "anisotropy_energy_meV_per_magnetic_atom": 0.0035, "easy_axis": "c", "hard_axis": "b", "direction_is_clear_of_the_k_point_error": false, "spin_magnetisation_T": 0.3, "orbital_moments_μB": {"spins along c": {"Zr1": -0.011, "Zr2": -0.011, "Co1": 0.054, "Co2": 0.053, "Co3": 0.053, "Ru": 0.01}, "spins along a": {"Zr1": -0.011, "Zr2": -0.011, "Co1": 0.053, "Co2": 0.054, "Co3": 0.054, "Ru": 0.011}}}, "structure": {"cell": {"a": 4.554, "b": 13.683, "c": 6.425}, "sites": [["Zr", "4k", 0, 0, 0.248], ["Zr", "8n", 0, 0.3325, 0.2491], ["Co", "2b", 0.5, 0, 0], ["Co", "4i", 0, 0.1656, 0], ["Co", "4j", 0, 0.1671, 0.5], ["Ru", "2c", 0.5, 0, 0.5]], "relaxed_in": "r²SCAN", "starting_structure": "a calculated one from the Alexandria database"}, "ground_state": {"method": "r²SCAN", "program": "dft", "energy_above_hull_meV_per_atom": 7, "magnetic_order": "ferromagnetic"}, "notes_on_the_results": {"notes": ["Spin–orbit coupling is added to the collinear state by second variation. In r²SCAN the spin moments within atomic spheres are Zr1 −0.17, Zr2 −0.19, Co1 1.51, Co2 1.50, Co3 1.52, Ru 0.26 μB.", "The easiest direction comes out as c. Spins along a cost 0.0035 meV per magnetic atom more, and along b, the hardest, 0.0083. The barrier between the first two is K = 0.0142 MJ/m³, to within about 0.0152 from the k-points and how they are summed. K is too near its error, so which direction is easier isn't settled.", "In meV per magnetic atom, the energy along a less that along c is made of +0.0029 from spin–orbit coupling in second variation with smearing, +0.0010 from removing the smearing and −0.0003 from the dipolar fields between the atoms (without a sample's shape). Half the change in each element's spin–orbit energy is Zr +0.0060, Co −0.0006, Ru −0.0026. That splits what two elements cause together equally between them, and would add up to the first part if second order were exact.", "Orbital moments are means over a site's atoms, projected on orthogonalised (Löwdin) atomic orbitals, in second variation, and positive where parallel to the atom's spin.", "The anisotropy field 2|K|/M would be 0.119 T and the hardness 0.45, but no field, magnetic hardness or energy product is given as a value, since K's sign isn't settled.", "The dipolar part is summed over the spin density of the run without spin–orbit coupling. It leaves out each atom's field on itself, taking an atom to be all the points that lie nearest to it. With touching spheres as the atoms, it would be −0.0004 meV per magnetic atom, in place of −0.0003.", "In its projected form, r²SCAN sees the spin density only along the direction that is being tested, so a tilt of the spins away from that direction has no exchange field.", "The finest k-mesh has 2,400 points. The directions' energies are summed on it by tetrahedra, which have no smearing but converge more slowly with the k-mesh. The density, the spin and orbital moments and the elements' shares have a Gaussian smearing of 0.1 eV. The PAW data and the cutoff, of 561 eV, are the defaults of the DFT code."]}, "run_times": {"this_property": ["r²SCAN single point (12 atoms, 300 k-points, spin-polarised): 2.2 min on 8 vCPUs (Intel Xeon).", "NumPy and SciPy, dipolar sum over the spin density: 14 s on 8 vCPUs (Intel Xeon).", "r²SCAN single point with force-theorem magnetic anisotropy, continued from the converged state (12 atoms, 300 k-points, 2,400-point k-mesh for the non-self-consistent bands, spin-polarised): 21 min on 8 vCPUs (Intel Xeon).", "Together these used 3.1 vCPU-hours."]}}